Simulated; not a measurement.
{"series": "V on Mg's site in different crystals", "what_changes": "the host, in order of its band gap", "about": "These values are gathered from the members' own records, and the series may have further members that aren't given here. A pair of members is compared in the methods that have both. The methods disagree on it if two put it in opposite orders, each by more than any stated margin, and it's otherwise too close to tell if one is within that margin. Signs are counted likewise. A percentage is null where the mean size is within the margin. Agreement between methods doesn't show that they're right.", "quantities": [{"quantity": "the donor level, at which it stops being positive, in eV below the conduction-band bottom", "methods_and_checks": ["Each member is one guest atom in a supercell at one k-point, corrected for the cell's size, and usually by a larger cell in r²SCAN, which in narrow gaps has four. With VASP its structures were searched for in PBEsol and relaxed in r²SCAN, with rVV10 where that is named. The hybrids HSE06 and DD-RSH-CAM, in our DFT code, start mainly from those and from each other's, and r²SCAN's levels are set against HSE06's band edges, so the three aren't independent. Spin–orbit coupling is left out. Where an element has several sites, members may be on different ones. A value that isn't settled is left out, and the members' own records have further doubts. On 104 measured levels r²SCAN was 14% of the gap off on average, which passed our mark. It missed on 3d metals on a site and in Ge. On 105 measured levels HSE06 was 13% of the gap off on average, which passed our mark. It missed on 3d metals on a site, on interstitials and in Ge. On 98 measured levels DD-RSH-CAM was 16% of the gap off on average, which passed our mark. It missed on 3d metals on a site, on interstitials, in Ge, on single acceptors, on interstitial hydrogen and on 3d metals. The tests of the method as it's run here weren't blind: the calculation, and our rules for which values count, were refined after results on those cases had been seen, though nothing was fitted to them. In earlier blind tests against measurement, all three passed our mark on hydrogen and missed it on single donors, and r²SCAN passed it on 3d metals and missed it on single acceptors. A level in the gap is never negative, so the tally of signs says nothing here."], "members": [{"member": "MgZn3Se4 (P-43m)", "r²SCAN": 0.95, "HSE06": 1.16, "DD-RSH-CAM": 1.81}, {"member": "Mg3CdTe4 (P-43m)", "r²SCAN+rVV10": 1.5, "HSE06": 1.79, "DD-RSH-CAM": 2.56}, {"member": "MgZnSe2 (P-4m2)", "r²SCAN+rVV10": 1.15, "HSE06": 1.34, "DD-RSH-CAM": 2.06}, {"member": "MgO (Fm-3m)", "r²SCAN": 2.78, "HSE06": 2.85, "DD-RSH-CAM": 3.59}, {"member": "MgAl2O4 (Fd-3m)", "r²SCAN": 1.96, "HSE06": 2.1, "DD-RSH-CAM": 2.97}, {"member": "MgF2 (P4_2/mnm)", "r²SCAN": 4.5, "HSE06": 4.43, "DD-RSH-CAM": 6.17}], "agreement": {"margin": 0.05, "all methods": {"on_each_member's_sign": {"agree": 6, "disagree": 0}, "on_each_pair's_order": {"agree": 15, "disagree": 0}}, "DD-RSH-CAM against HSE06": {"on_each_member's_sign": {"agree": 6, "disagree": 0}, "on_each_pair's_order": {"agree": 15, "disagree": 0}, "mean_difference": 0.915, "mean_absolute_difference_as_percent_of_the_mean_size": 40.2, "mean_absolute_difference_in_changes_between_members_as_percent_of_their_mean_size": 28.0}, "r²SCAN against HSE06": {"on_each_member's_sign": {"agree": 4, "disagree": 0}, "on_each_pair's_order": {"agree": 6, "disagree": 0}, "mean_difference": -0.0875, "mean_absolute_difference_as_percent_of_the_mean_size": 4.6, "mean_absolute_difference_in_changes_between_members_as_percent_of_their_mean_size": 8.6}, "r²SCAN+rVV10 against HSE06": {"on_each_member's_sign": {"agree": 2, "disagree": 0}, "on_each_pair's_order": {"agree": 1, "disagree": 0}, "mean_difference": -0.24, "mean_absolute_difference_as_percent_of_the_mean_size": 15.3, "mean_absolute_difference_in_changes_between_members_as_percent_of_their_mean_size": 22.2}}}, {"quantity": "formation energy from the elements at 0 K, with the Fermi level in mid-gap, in eV", "methods_and_checks": ["The guest comes from its element at 0 K, and any atom that it replaces returns to its own, so no compound limits their chemical potentials. The Fermi level is in the middle of HSE06's gap, and each method has its own lowest charge there. The elements have r²SCAN's structures and magnetic orders in each method, but for weak moments and moves worth under 0.05 eV, and any change that r²SCAN found in a larger supercell is added in each. Unless it's noted otherwise, the r²SCAN and rev-vdW-DF2 values are VASP's, shifted by our DFT code's difference from it on single points in r²SCAN. The HSE06 value comes from the same code and supercells as its levels, with no dispersion forces. The rev-vdW-DF2 value comes from single points in VASP on r²SCAN's structures and spins, at each charge within 0.5 eV of the lowest in r²SCAN. HSE06's and rev-vdW-DF2's formation energies haven't been checked against measurements."], "members": [{"member": "MgZn3Se4 (P-43m)", "note": "HSE06's value rests on elemental V, and a hybrid is poorly suited to a metal with partly filled d bands.", "r²SCAN": 1.54, "HSE06": 0.81, "rev-vdW-DF2": 2.04}, {"member": "Mg3CdTe4 (P-43m)", "note": "The charge in mid-gap is 0 in r²SCAN+rVV10, 0 in HSE06, +1 in rev-vdW-DF2. HSE06's value rests on elemental V, and a hybrid is poorly suited to a metal with partly filled d bands.", "r²SCAN+rVV10": 1.93, "HSE06": 0.93, "rev-vdW-DF2": 2.48}, {"member": "MgZnSe2 (P-4m2)", "note": "HSE06's value rests on elemental V, and a hybrid is poorly suited to a metal with partly filled d bands.", "r²SCAN+rVV10": 1.64, "HSE06": 0.84, "rev-vdW-DF2": 2.07}, {"member": "MgO (Fm-3m)", "note": "HSE06's value rests on elemental V, and a hybrid is poorly suited to a metal with partly filled d bands. The shift of VASP's values is 0.20 eV downwards.", "r²SCAN": 1.08, "HSE06": 0.24, "rev-vdW-DF2": 1.74}, {"member": "MgAl2O4 (Fd-3m)", "note": "HSE06's value rests on elemental V, and a hybrid is poorly suited to a metal with partly filled d bands.", "r²SCAN": 1.49, "HSE06": 0.66, "rev-vdW-DF2": 2.16}, {"member": "MgF2 (P4_2/mnm)", "note": "HSE06's value rests on elemental V, and a hybrid is poorly suited to a metal with partly filled d bands. The shift of VASP's values is 0.25 eV downwards.", "r²SCAN": 2.06, "HSE06": 1.09, "rev-vdW-DF2": 2.82}], "agreement": {"margin": 0.1, "all methods": {"on_each_member's_sign": {"agree": 6, "disagree": 0}, "on_each_pair's_order": {"agree": 11, "disagree": 1, "too_close_to_tell": 3}}, "rev-vdW-DF2 against HSE06": {"on_each_member's_sign": {"agree": 6, "disagree": 0}, "on_each_pair's_order": {"agree": 11, "disagree": 1, "too_close_to_tell": 3}, "mean_difference": 1.46, "mean_absolute_difference_as_percent_of_the_mean_size": 191.2, "mean_absolute_difference_in_changes_between_members_as_percent_of_their_mean_size": 68.0}, "r²SCAN against HSE06": {"on_each_member's_sign": {"agree": 4, "disagree": 0}, "on_each_pair's_order": {"agree": 5, "disagree": 0, "too_close_to_tell": 1}, "mean_difference": 0.843, "mean_absolute_difference_as_percent_of_the_mean_size": 120.4, "mean_absolute_difference_in_changes_between_members_as_percent_of_their_mean_size": 27.0}, "r²SCAN+rVV10 against HSE06": {"on_each_member's_sign": {"agree": 2, "disagree": 0}, "on_each_pair's_order": {"agree": 0, "disagree": 0, "too_close_to_tell": 1}, "mean_difference": 0.9, "mean_absolute_difference_as_percent_of_the_mean_size": 101.7, "mean_absolute_difference_in_changes_between_members_as_percent_of_their_mean_size": null}}}]}